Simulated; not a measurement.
{"formula": "BiFe(SeO3)3", "space_group": "P2_12_12_1", "property": "relaxed structure and formation energy", "method": {"name": "r²SCAN+U (U = 2.5 eV on Fe)", "program": "dft", "known_error": "On oxides and halides with a U in our tests, it missed measured formation enthalpies by 0.03 eV per atom and volumes by 1% on average. Its competing phases and elements may have used one too. Put on one zero, their energies agreed within 0.13 meV per atom in nine of ten, but about one magnetic run in fifty ended in another state."}, "notes": ["A learned potential took the relaxation's first steps, and DFT finished it. No distortion of lower symmetry was looked for, except any that an order of spins or orbitals brings, so the crystal may be unstable against one.", "The values with spin–orbit coupling rest on a further run, with no atom moved and the spins started along c. All the others leave it out. In our tests on four compounds of Pb, formation energies lay 0.12 eV per atom below measured enthalpies on average without the coupling, and 0.03 below with it.", "The hull is built from a list of measured and predicted phases of these elements, in the same method. Most of those were relaxed by a learned potential and then loosely by DFT, which in a few left the potential's cell as it was.", "The energies of the metals with a U, and of O₂, F₂ and Cl₂, each have a shift that is fitted to measured formation enthalpies.", "A label such as Se1 counts that element's sites, in the structure's order.", "Our list of phases has no other structure of this formula, so none was compared.", "In our tests on oxides, the gap in r²SCAN with a U missed measured ones by 0.5 eV on average, and was about as often too wide as too narrow.", "r²SCAN+U can choose the wrong magnetic order, or give one to a crystal that really has none."], "structure": {"cell": {"a": 7.634, "b": 8.765, "c": 12.76}, "sites": [["Bi", "4a", 0.2158, 0.2091, 0.4701], ["Fe", "4a", 0.2473, 0.7758, 0.6705], ["Se", "4a", 0.0649, 0.4488, 0.6754], ["Se", "4a", 0.0748, 0.9014, 0.2226], ["Se", "4a", 0.0912, 0.4091, 0.9567], ["O", "4a", 0.0355, 0.6393, 0.6703], ["O", "4a", 0.0462, 0.3974, 0.5445], ["O", "4a", 0.0572, 0.0754, 0.1657], ["O", "4a", 0.0839, 0.6066, 0.9559], ["O", "4a", 0.1228, 0.3787, 0.0859], ["O", "4a", 0.1304, 0.8898, 0.5526], ["O", "4a", 0.1369, 0.338, 0.2973], ["O", "4a", 0.144, 0.8976, 0.7904], ["O", "4a", 0.1786, 0.7918, 0.1314]], "relaxed_in": "r²SCAN+U (U = 2.5 eV on Fe)", "before_relaxation": {"source": "a calculated one from the Materials Project", "space_group": "P2_12_12_1", "cell": {"a": 7.748, "b": 8.883, "c": 12.932}, "sites": [["Bi", "4a", 0.216, 0.2092, 0.4722], ["Fe", "4a", 0.2479, 0.7781, 0.6705], ["Se", "4a", 0.0635, 0.4503, 0.6761], ["Se", "4a", 0.0737, 0.9005, 0.2233], ["Se", "4a", 0.0907, 0.4089, 0.9562], ["O", "4a", 0.0371, 0.6415, 0.6697], ["O", "4a", 0.0444, 0.3959, 0.5453], ["O", "4a", 0.0566, 0.0743, 0.1655], ["O", "4a", 0.0835, 0.6066, 0.9579], ["O", "4a", 0.1226, 0.3733, 0.0848], ["O", "4a", 0.1311, 0.8919, 0.5529], ["O", "4a", 0.1378, 0.3349, 0.2963], ["O", "4a", 0.1462, 0.901, 0.7899], ["O", "4a", 0.1786, 0.7893, 0.133]]}}, "values": {"formation_energy_eV_per_atom": -1.173, "energy_above_hull_meV_per_atom": 0, "band_gap_eV": 2.72, "gap_is_direct": false, "least_direct_gap_eV": 2.74, "density_g_per_cm3": 5.02, "volume_Å3_per_atom": 15.25, "magnetic_order": "antiferromagnetic", "kind_of_order_is_decided_in_this_method": true, "net_moment_μB_per_formula_unit": 0.0, "formation_energy_with_spin_orbit_eV_per_atom": -1.135, "band_gap_with_spin_orbit_eV": 2.69, "dimensions_of_bonding": 3, "is_polar": false, "nearest_neighbours_Å": {"Se–O": 1.69, "Fe–O": 1.98, "Bi–O": 2.21}, "neighbours": {"Bi": "7 O at 2.21 to 2.70 Å [1 more O at 3.06 Å]", "Fe": "6 O at 1.98 to 2.10 Å [FeO₆ octahedron, angles 80 to 99°]", "Se1, Se2 and Se3": "3 O at 1.69 to 1.74 Å [SeO₃ trigonal pyramid]", "O1, O3, O5 and O6": "1 Se at 1.69 to 1.70 Å and 1 Fe at 1.98 to 2.02 Å (Se–O–Fe 119 to 135°)", "O2 and O4": "1 Se at 1.73 to 1.74 Å and 2 Bi (1 at 2.23 to 2.30 and 1 at 2.63 to 2.70 Å)", "O7 and O8": "1 Se at 1.71 to 1.73 Å, 1 Fe at 2.03 to 2.10 Å (Se–O–Fe 116 to 134°) and 1 Bi at 2.55 to 2.70 Å", "O9": "1 Se at 1.70 Å and 1 Bi at 2.21 Å (Se–O–Bi 144°)"}, "shortest_distances_of_other_pairs_Å": {"Bi–Fe": 3.83, "Bi–Bi": 3.96}, "lowest_mixture_of_other_formulas": [{"formula": "Bi2(SeO3)3", "space_group": "P2_1/c", "share_of_atoms": 0.5, "formation_energy_eV_per_atom": -1.148, "structure_is_from": "the Materials Project"}, {"formula": "Fe2(SeO3)3", "space_group": "P6_3/m", "share_of_atoms": 0.5, "formation_energy_eV_per_atom": -1.183}], "energy_above_that_mixture_meV_per_atom": -8}, "notes_on_the_results": {"notes": ["Through its 7 O, Bi shares edges with 2 Bi, 1 Fe and 1 Se, and corners with 5 Se. Through its 6 O, Fe shares an edge with 1 Bi, and corners with 6 Se. Through its 3 O, Se1 shares an edge with 1 Bi, and corners with 1 Bi and 2 Fe. Through their 3 O, Se2 and Se3 each share corners with 2 Bi and 2 Fe.", "The formation energy is relative to rhombohedral Bi, Fe's fitted energy, trigonal Se and O₂'s fitted energy.", "The relaxed crystal is itself among the listed phases, one from the Materials Project, and the Materials Project or the COD lists a sample in its space group.", "Occupations of the d shells' natural orbitals, out of 1 for each spin, with U = 2.5 eV on Fe: Fe, majority 1.00 × 2, 0.99 × 3 and minority 0.26, 0.23, 0.10, 0.09, 0.07.", "The band gap is indirect, from Γ to the zone-boundary point k = (0.5, 0.5, 0). The least direct gap lies at a point near k = (0.21, 0.28, 0.06). Here k is in the reciprocal axes of the conventional cell."]}, "run_times": {"relaxation_and_ground_state": ["The learned potential PET-OMat, first guess at the structure, which DFT may not use (56 atoms): 10 s on 4 vCPUs (Intel Xeon).", "r²SCAN+U single point, 20 runs: from 18 s (56 atoms, 18 k-points, light settings) to 1.7 min (56 atoms, 48 k-points, spin-polarised) on 16 vCPUs (AMD EPYC), summing to 21 min.", "r²SCAN+U relaxation, 2 runs (56 atoms, spin-polarised): 2.0 min (18 k-points, 8 steps) and 4.8 min (24 k-points, 11 steps) on 16 vCPUs (AMD EPYC).", "r²SCAN+U search for the lowest filling of the orbitals (56 atoms, 4 k-points, spin-polarised, light settings): 3.6 min on 4 vCPUs (AMD EPYC).", "r²SCAN+U single point with band energies, 3 runs (56 atoms, spin-polarised): from 56 s (8 k-points, bands at 16 k-points) to 4.2 min (48 k-points, bands at 60 k-points) on 16 vCPUs (AMD EPYC), summing to 7.5 min.", "r²SCAN+U+SOC single point with band energies (56 atoms, 8 k-points, bands at 16 k-points): 17 min on 32 vCPUs (AMD EPYC).", "Together these used 19 vCPU-hours."]}}